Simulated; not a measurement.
{"formula": "ScV2Ru3", "space_group": "P4/mmm", "property": "plasma frequency and Fermi velocity", "method": {"name": "r²SCAN", "program": "The DFT code and BoltzTraP2 26.3.1", "known_error": "In our tests on 28 metals, its plasma frequencies missed the measured ones by 13% in the median and were mostly too high, most of all in the magnets Fe and FeSn, at 1.7 and 2.6 times the measured."}, "notes": ["BoltzTraP2 interpolated the bands from 528 irreducible k-points. The sums over the Fermi surface are at 300 K, without spin–orbit coupling. The plasma frequency is Drude's, unscreened. All electrons are taken to have one mean free path λ, which isn't calculated. Correlations that make electrons heavier are left out.", "These are the figures of the magnetic order that is given, and can change much with that order."], "caution": "The crystal's structure or ground state is in some doubt; see the notes after the results.", "structure": {"cell": {"a": 3.035, "c": 9.318}, "sites": [["Sc", "1a", 0, 0, 0], ["V", "2g", 0, 0, 0.3377], ["Ru", "1d", 0.5, 0.5, 0.5], ["Ru", "2h", 0.5, 0.5, 0.1875]], "relaxed_in": "r²SCAN", "starting_structure": "a calculated one from the Alexandria database"}, "values": {"plasma_frequency_eV": 3.61, "rms_fermi_velocity_1e5_m_per_s": 3.25, "resistivity_times_mean_free_path_1e-16_ohm_m2": 14.1, "lowest_plasma_frequency_eV": 2.3, "highest_plasma_frequency_eV": 4.11, "resistivity_times_mean_free_path_along_best_axis_1e-16_ohm_m2": 10.9, "resistivity_times_mean_free_path_along_worst_axis_1e-16_ohm_m2": 34.6, "spin_polarisation_of_current_percent": 5}, "ground_state": {"method": "r²SCAN", "program": "dft", "energy_above_hull_meV_per_atom": 15, "magnetic_order": "ferromagnetic", "kind_of_order_is_decided_in_this_method": false}, "notes_on_the_results": {"notes": ["The plasma frequency is 4.11 eV in the ab plane and 2.30 along c, with a root mean square of 3.61.", "The resistivity times λ is 10.9 × 10⁻¹⁶ Ω m² in the ab plane and 34.6 along c, with a harmonic mean of 14.1.", "The mean plasma frequency is 2.61 eV for the majority spin and 2.49 eV for the minority spin, which add in squares. In these sums the two spins have 0.51 and 0.16 states per eV and atom, with root-mean-square velocities of 2.69 and 4.57 × 10⁵ m/s. With one relaxation time, the current's spin polarisation is 5%, in favour of the majority spin.", "The remaining notes are on the crystal's structure and ground state.", "The magnetic order is undecided, since the lowest states are too close to rank with confidence. DFT often gives a metal weak moments that the real one lacks, so this one's may not be real."]}, "run_times": {"this_property": ["r²SCAN single point with band energies (6 atoms, 1,024 k-points, bands at 98 k-points, spin-polarised): 28 s on 4 vCPUs (AMD EPYC).", "r²SCAN single point with band energies, 4 runs (6 atoms, 1,024 k-points, spin-polarised): from 14 s (bands at 216 k-points) to 23 s (bands at 320 k-points) on 16 vCPUs (AMD EPYC), summing to 69 s.", "BoltzTraP2, band interpolation and Boltzmann transport, 3 runs (6 atoms, 17 bands): from 14 s (98 irreducible k-points) to 17 s (528 irreducible k-points) on 4 vCPUs (AMD EPYC), summing to 46 s.", "Together these used 23 vCPU-minutes."]}}